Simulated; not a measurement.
{"formula": "SrPtRuO6", "space_group": "P312", "property": "lattice thermal conductivity", "of": {"temperature_K": 300}, "method": {"name": "the phonons' Boltzmann equation with three-phonon, four-phonon and isotope scattering but none by electrons or spins, and wave-like tunnelling between branches, on forces from r²SCAN", "program": "The DFT code, phono3py 4.13 and FourPhonon 1.3, with our own scripts for the force constants", "known_error": "In our test on six metals, against the lattice's part in published calculations that have the electrons' scattering, three came within 15% and three were about 2 to 4 times too high, and four carbides and nitrides that we checked for their high values were 4 to 9 times too high."}, "notes": ["The crystal is taken as perfectly ordered, and any mixing of its elements on one kind of site, as in a solid solution, would usually lower the conductivity, and greatly if their masses differ widely.", "The conductivity is a mean over directions, for the perfect lattice as it is at 0 K, whether or not that survives to this temperature.", "The force constants were fitted to the forces in 158 randomly displaced supercells, without the long-range forces of Born charges, which need a gap.", "The forces are those of the ferromagnetic state that was calculated, at 0 K. Heat that the spins carry is left out, and so is their scattering of phonons. That scattering would lower the lattice's part, above all where the spins are disordered.", "In r²SCAN the crystal has no gap, or one of under 0.1 eV. Heat that electrons carry, which is most of a good metal's, is left out, and so is their scattering of phonons. In our test, InAs, InSb and black phosphorus, whose calculated gaps are under 0.1 eV, came within 13% of their measured conductivities. Cu, TiC and θ-TaN came within 15% of the lattice's part in published calculations that have that scattering, but W was 4 times as high. Al was about 2 to 3.5 times as high as published even without it. TiN, HfN, TaC and NbC, which were checked for their high values, were 4 to 9 times as high as published lattice parts.", "The strongest bonds set the cubic forces' share, which says little of a loosely held atom.", "The carriers' medians are weighted by the heat that each mode carries, and that of the free path needn't be the product of the other two. These medians follow whichever modes still carry the heat, so more scattering can raise them.", "The carriers' speed along a direction is only its part that way, and the figures that name no direction are of the mean.", "Branches are counted from the lowest at each wavevector.", "The phonons' mesh has 1,331 wavevectors, and a listed mode's share of the heat is that of all its equivalent wavevectors together. The modes nearest Γ also stand for the longer waves that the mesh misses, so their shares, and those of the lowest frequencies, depend on the mesh.", "Tunnelling between branches is in the conductivity, and is left out of the shares of the heat and of the medians.", "The heat capacity and the diffusivity too are the vibrations' alone.", "The supercells' electrons are smeared by 0.2 eV, which weakens any anomaly that comes from the Fermi surface.", "Wavevectors q are in the reciprocal axes of the conventional cell.", "The values leave out spin–orbit coupling.", "The remaining notes are on the crystal's structure and ground state.", "Without a U, r²SCAN can turn an insulating oxide or halide with moments into a metal.", "The magnetic orders were compared without spin–orbit coupling, which is strong on Ru, and can change which is lowest.", "r²SCAN can give a metal moments that are too large, or that the real one lacks, and can choose the wrong order."], "caution": "Some of these results are doubtful; see the notes after them.", "structure": {"cell": {"a": 5.238, "c": 5.268}, "sites": [["Sr", "1a", 0, 0, 0], ["Pt", "1d", "1/3", "2/3", 0.5], ["Ru", "1f", "2/3", "1/3", 0.5], ["O", "6l", 0.381, 0.0072, 0.2985]], "relaxed_in": "r²SCAN", "starting_structure": "a calculated one from the Alexandria database"}, "values": {"conductivity_W_per_m_K": 5.6, "conductivity_by_axis_W_per_m_K": {"a": 6.9, "b": 6.9, "c": 3.0}, "isotopically_pure_conductivity_W_per_m_K": 5.6, "conductivity_in_100_nm_grains_W_per_m_K": 4.1, "conductivity_by_axis_within_one_100_nm_grain_W_per_m_K": {"a": 5.2, "b": 5.2, "c": 2.1}, "frequency_below_which_heat_is_carried_in_100_nm_grains_cm-1": {"50%": 69, "90%": 160}, "percent_of_heat_by_the_lowest_three_branches_in_100_nm_grains": 76, "lattice_thermal_diffusivity_mm2_per_s": 2.4, "isochoric_heat_capacity_MJ_per_m3_K": 2.3, "heat_carriers": {"median_free_path_nm": 21, "median_speed_km_per_s": 2.4, "median_lifetime_ps": 9.5, "percent_of_heat_capacity_that_carries_half_the_heat": 2.6}, "heat_carriers_along_the_best_direction": {"median_speed_km_per_s": 2.0, "median_lifetime_ps": 9.3, "percent_of_heat_capacity_that_carries_half_the_heat": 1.5}, "heat_carriers_along_the_worst_direction": {"median_speed_km_per_s": 1.5, "median_lifetime_ps": 13, "percent_of_heat_capacity_that_carries_half_the_heat": 0.64}, "frequency_below_which_heat_is_carried_cm-1": {"50%": 62, "90%": 153}, "percent_of_heat_by_frequency_cm-1": {"0 to 40": 23, "40 to 60": 24, "60 to 80": 24, "80 to 100": 9, "100 to 120": 4, "120 to 140": 3, "140 to 160": 5, "160 to 180": 2, "180 to 200": 1, "over 200": 5}, "percent_of_heat_by_branch": {"1": 24, "2": 25, "3": 33, "4": 1, "5": 3, "6": 3, "7 to 27": 11}, "modes_that_carry_the_most_heat": [{"branch": 3, "at": "q = (1/11, 0, 0)", "equivalent_wavevectors": 6, "frequency_cm-1": 38, "speed_km_per_s": 5.6, "lifetime_ps": 44, "percent_of_heat": 7.2}, {"branch": 3, "at": "q = (1/11, 0, 1/11)", "equivalent_wavevectors": 12, "frequency_cm-1": 44, "speed_km_per_s": 5.1, "lifetime_ps": 20, "percent_of_heat": 4.5}, {"branch": 3, "at": "q = (0, 0, 1/11)", "equivalent_wavevectors": 2, "frequency_cm-1": 22, "speed_km_per_s": 3.8, "lifetime_ps": 91, "percent_of_heat": 2.1}, {"branch": 2, "at": "q = (1/11, 0, 1/11)", "equivalent_wavevectors": 12, "frequency_cm-1": 22, "speed_km_per_s": 2.7, "lifetime_ps": 34, "percent_of_heat": 2.0}, {"branch": 1, "at": "q = (1/11, 0, 1/11)", "equivalent_wavevectors": 12, "frequency_cm-1": 21, "speed_km_per_s": 2.6, "lifetime_ps": 32, "percent_of_heat": 1.9}, {"branch": 3, "at": "q = (1/11, 1/11, 0)", "equivalent_wavevectors": 6, "frequency_cm-1": 65, "speed_km_per_s": 5.3, "lifetime_ps": 16, "percent_of_heat": 1.7}, {"branch": 3, "at": "q = (2/11, 0, 1/11)", "equivalent_wavevectors": 12, "frequency_cm-1": 76, "speed_km_per_s": 4.9, "lifetime_ps": 9.5, "percent_of_heat": 1.5}, {"branch": 3, "at": "q = (2/11, −1/11, 1/11)", "equivalent_wavevectors": 6, "frequency_cm-1": 71, "speed_km_per_s": 5.2, "lifetime_ps": 12, "percent_of_heat": 1.1}], "heat_capacity_weighted_anharmonic_linewidth_percent_of_frequency": 1.7, "cubic_forces_at_classical_thermal_displacements_percent_of_harmonic": 16, "four_phonon_percent_of_heat_carrying_phonons_scattering": 6, "tunnelling_percent_of_conductivity": 4}, "ground_state": {"method": "r²SCAN", "program": "dft", "energy_above_hull_meV_per_atom": 34, "magnetic_order": "ferromagnetic"}, "notes_on_the_results": {"notes": ["The conductivity would be 6% higher without four-phonon scattering, and unchanged in the relaxation-time approximation.", "Our own correction for the longest sound waves, which phono3py's mesh samples poorly, gives 8% of the conductivity.", "The grains' walls are taken to scatter every phonon. The conductivity in grains includes 0.20 W/(m K) of tunnelling, which was calculated again with the walls' scattering added to the modes' widths. The values by axis within one grain include tunnelling.", "Tunnelling isn't calculated again for the mean values without four-phonon scattering and with one isotope of each element, but is held at 0.20 W/(m K).", "By the fitted force constants, the lowest optical mode at Γ is 122 cm⁻¹, moving the atoms mostly perpendicular to c, with 81% of its kinetic energy on Sr and 11% on Pt; and the lowest mode of the waves that double the cell, at L, is 38 cm⁻¹, moving the atoms mostly perpendicular to c, with 34% of its kinetic energy on Pt, 28% on Sr, 20% on Ru and 19% on O. Under 40 cm⁻¹ the fit can be off by tens of cm⁻¹, and can hide a weak instability. A mode can be low because its atoms are heavy, so these shares needn't show which atom is held most loosely.", "A separate calculation of its harmonic spectrum, by frozen waves, found no imaginary mode at its own wavevectors.", "The remaining notes are on the crystal's structure and ground state.", "The Ru ions lie on a symmetry axis and, by a rough count from the net moment, may have their d level partly filled. Uniform strains that split it led to no clearly lower state, but no run started from a Jahn–Teller distortion that alternates from ion to ion. So r²SCAN could have missed a gap that needs such a distortion, or an order of the orbitals or charges."]}, "run_times": {"this_property": ["Drawing of randomly displaced supercells: 2 s on 4 vCPUs (AMD EPYC).", "r²SCAN single point, 162 runs (spin-polarised): from 14 s (27 atoms, 50 k-points) to 2.5 min (45 atoms, 84 k-points) on 16 vCPUs, summing to 1.9 h.", "phono3py and FourPhonon, phonon Boltzmann transport with three-phonon scattering and randomly sampled four-phonon processes, after a fit of force constants to given forces (9 atoms, 1,331 three-phonon q-points): 4.5 min on 16 vCPUs (AMD EPYC).", "Together these used 32 vCPU-hours."]}}